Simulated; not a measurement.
{"formula": "Ba2Co4Ge3As", "space_group": "Amm2", "property": "altermagnetism and spin splitting", "method": {"name": "r²SCAN", "program": "dft", "known_error": "Its classing of a given order agreed with a second analysis for all 137 antiferromagnets in our tests, so it is as sure as the calculated order and structure."}, "notes": ["The remaining notes are on the crystal's structure and ground state.", "r²SCAN puts the magnetic metals Cr, Fe and Co too low in energy beside many of their compounds, so one that has been made can seem unstable, most of all where that element is among its competing phases.", "r²SCAN can give a metal moments that are too large, or that the real one lacks, and can choose the wrong order."], "structure": {"cell": {"a": 5.71, "b": 5.773, "c": 12.304}, "sites": [["Ba", "2a", 0, 0, 0], ["Ba", "2b", 0.5, 0, 0.5016], ["Co", "8f", 0.2509, 0.247, 0.249], ["Ge", "2a", 0, 0, 0.3457], ["Ge", "2a", 0, 0, 0.655], ["Ge", "2b", 0.5, 0, 0.8432], ["As", "2b", 0.5, 0, 0.1529]], "relaxed_in": "r²SCAN", "starting_structure": "a calculated one, made by putting other elements into a structure from the Materials Project or the Crystallography Open Database and relaxing it with the learned potential PET-OMat"}, "values": {"is_altermagnet": false, "largest_spin_moment_within_a_sphere_μB": 1.38, "best_other_order_less_best_altermagnet_meV_per_magnetic_atom": -0.4}, "ground_state": {"method": "r²SCAN", "program": "dft", "energy_above_hull_meV_per_atom": 71, "magnetic_order": "antiferromagnetic"}, "notes_on_the_results": {"notes": ["In the calculated order, spins are opposed in 1/3 of the Co–Co pairs at 2.85 Å and in all at 2.92 Å. The real crystal's pattern can be another.", "It isn't an altermagnet, since a translation takes one spin's atoms to the other's, which makes the two spins' bands the same at every k-point. Of the orders that were searched, the best altermagnet lies within 4 meV per Co of it, which is too close to rank. The two oppose about the same shares of the near pairs of spins, so a list of orders by those shares may show them as one."]}}